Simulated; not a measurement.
{"formula": "Hg2Pt3O8", "space_group": "R-3m", "property": "spin–orbit splittings at the band edges", "method": {"name": "r²SCAN with spin–orbit coupling", "program": "dft", "known_error": "In our tests on 11 semiconductors with no atom heavier than tellurium, r²SCAN's split-off energies were typically 5% under the measured ones (in Carrier and Wei, arXiv:cond-mat/0403409), while its gaps are usually too narrow, and its spin splittings have had only one test against measurement (Sakano et al., arXiv:1205.3005)."}, "notes": ["The bands, and so the gap, were made self-consistent with spin–orbit coupling, with no atom moved.", "The crystal has an inversion, which with time reversal keeps every level twofold, so no band's spins are split."], "caution": "The crystal's structure or ground state is in some doubt; see the notes after the results.", "structure": {"cell": {"a": 6.202, "c": 15.686}, "sites": [["Hg", "6c", 0, 0, 0.3564], ["Pt", "9d", 0.5, 0, 0.5], ["O", "6c", 0, 0, 0.1053], ["O", "18h", 0.147, 0.853, 0.2364]], "relaxed_in": "r²SCAN", "starting_structure": "a guess, made by putting other elements into another crystal's structure, and relaxing or resizing it with learned potentials"}, "values": {"r²SCAN_gap_without_the_coupling_eV": 1.02, "r²SCAN_gap_with_the_coupling_eV": 0.99, "valence_top_at": "Γ", "conduction_bottom_at": "Γ", "valence_spin_splitting_meV": 0, "valence_spin_splitting_coefficient_α_eV_Å": 0, "conduction_spin_splitting_meV": 0, "conduction_spin_splitting_coefficient_α_eV_Å": 0}, "ground_state": {"method": "r²SCAN", "program": "dft", "energy_above_hull_meV_per_atom": 0, "magnetic_order": "none"}, "notes_on_the_results": {"notes": ["Without the coupling, neither edge is a threefold level that lies clear of the other bands, so no split-off energy is given.", "The remaining notes are on the crystal's structure and ground state.", "In our tests on compounds of Rh, Ir, Pd, Pt or Au with oxygen or a halogen, so narrow a gap in r²SCAN was typically 45 to 65% narrower than HSE06's, which may itself be too wide."]}, "run_times": {"this_property": ["r²SCAN+SOC single point with band energies (13 atoms, 4×4×4 k-mesh, with a search for the band edges over many further k-points): 6 s on 16 vCPUs (AMD EPYC)."]}}